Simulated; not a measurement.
{"formula": "Zr2NbGe2", "space_group": "P4/mbm", "property": "Bader charges", "method": {"name": "r²SCAN, with Bader's analysis of the density", "program": "our DFT code", "known_error": "In our tests on over 100 crystals, our DFT code's and VASP's mean charges of an element differed by 0.01 e in the median, and by about 0.3 e at most, in perchlorates, where our DFT code's match a calculation with all the electrons."}, "notes": ["A Bader charge is not an oxidation state: in a salt it's usually smaller, and in an alloy it also counts how the atoms share the space.", "Our own script averages the atoms' charges, and gives any maximum of the density on a bond between two like atoms of a non-metal or metalloid to those atoms.", "Electrons between the atoms, as in an electride, count as an atom's unless the density has a maximum there."], "values": {"mean_charges_e": {"Zr": 1.34, "Nb": 0.28, "Ge": -1.49}, "mean_basin_volumes_Å3": {"Zr": 15.1, "Nb": 20.0, "Ge": 21.1}}, "structure": {"cell": {"a": 6.988, "c": 3.788}, "sites": [["Zr", "4g", 0.1738, 0.6738, 0], ["Nb", "2b", 0, 0, 0.5], ["Ge", "4h", 0.3706, 0.8706, 0.5]], "relaxed_in": "r²SCAN", "starting_structure": "a calculated one from the Alexandria database"}, "ground_state": {"method": "r²SCAN", "program": "our DFT code", "energy_above_hull_meV_per_atom": 17, "magnetic_order": "none"}, "run_times": {"this_property": ["Our DFT code, r²SCAN single point with Bader charges (10 atoms, 450 k-points): 34 s on 4 vCPUs (AMD EPYC)."]}}